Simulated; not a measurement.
{"formula": "RbMnCrSe3", "space_group": "P2_1/m", "property": "relaxed structure and formation energy", "method": {"name": "r²SCAN+rVV10", "program": "dft"}, "notes": ["A learned potential took the relaxation's first steps, and DFT finished it. No distortion of lower symmetry was looked for, except any that an order of spins or orbitals brings, so the crystal may be unstable against one.", "The hull is built from a list of measured and predicted phases of these elements, in the same method. Most of those were relaxed by a learned potential and then loosely by DFT, which in a few left the potential's cell as it was.", "In our tests the cohesive energies of 22 transition metals missed by 0.4 eV per atom on average, and a compound carries its elements' errors in proportion.", "A label such as Se1 counts that element's sites, in the structure's order.", "Our list of phases has no other structure of this formula, so none was compared.", "Its gap is called direct or indirect in the zone of the magnetic cell, which is twice as large as the crystal's primitive cell and folds its bands.", "Without a U, the gap in r²SCAN+rVV10 of a compound with moments on an open d shell can be several times too narrow.", "r²SCAN+rVV10 can choose the wrong magnetic order, or give one to a crystal that really has none."], "structure": {"cell": {"a": 8.621, "b": 3.87, "c": 9.817, "beta": 113.29}, "sites": [["Rb", "2e", 0.2345, 0.25, 0.2526], ["Mn", "2e", 0.0788, 0.25, 0.6129], ["Cr", "2e", 0.6733, 0.25, 0.1406], ["Se", "2e", 0.1295, 0.25, 0.8732], ["Se", "2e", 0.5229, 0.25, 0.8651], ["Se", "2e", 0.77, 0.25, 0.4412]], "relaxed_in": "r²SCAN+rVV10", "before_relaxation": {"source": "a calculated one from the Alexandria database", "space_group": "P2_1/m", "cell": {"a": 8.682, "b": 3.904, "c": 10.041, "beta": 115.19}, "sites": [["Rb", "2e", 0.2423, 0.25, 0.2571], ["Mn", "2e", 0.0914, 0.25, 0.623], ["Cr", "2e", 0.6801, 0.25, 0.1498], ["Se", "2e", 0.1307, 0.25, 0.8736], ["Se", "2e", 0.5221, 0.25, 0.8724], ["Se", "2e", 0.7651, 0.25, 0.4361]]}}, "values": {"formation_energy_eV_per_atom": -1.07, "energy_above_hull_meV_per_atom": 31, "cohesive_energy_eV_per_atom": 3.76, "band_gap_eV": 1.21, "gap_is_direct": false, "least_direct_gap_eV": 1.23, "density_g_per_cm3": 4.74, "volume_Å3_per_atom": 25.07, "magnetic_order": "antiferromagnetic", "kind_of_order_is_decided_in_this_method": true, "net_moment_μB_per_formula_unit": 0.0, "dimensions_of_bonding": 3, "is_polar": false, "nearest_neighbours_Å": {"Mn–Se": 2.42, "Cr–Se": 2.49, "Rb–Se": 3.37}, "neighbours": {"Rb": "8 Se (7 at 3.37 to 3.59 and 1 at 4.24 Å), 2 Rb at 3.87 Å and 3 Mn (2 at 3.95 and 1 at 4.25 Å) [1 more Se at 5.03 Å]", "Mn": "4 Se (1 at 2.42, 2 at 2.50 and 1 at 2.53 Å) and 2 Mn at 2.85 Å [MnSe₄ tetrahedron, angles 101 to 114°]", "Cr": "6 Se at 2.49 to 2.73 Å [CrSe₆ octahedron, angles 83 to 98°]", "Se1": "1 Mn at 2.42 Å, 2 Cr at 2.61 Å and 3 Rb at 3.47 Å", "Se2": "3 Cr (1 at 2.49 and 2 at 2.56 Å) and 2 Rb at 3.37 Å", "Se3": "3 Mn (2 at 2.50 and 1 at 2.53 Å), 1 Cr at 2.73 Å and 3 Rb (2 at 3.59 and 1 at 4.24 Å)"}, "shortest_distances_of_other_pairs_Å": {"Mn–Cr": 3.17, "Cr–Cr": 3.71}, "lowest_mixture_of_other_formulas": [{"formula": "RbCr3Se5", "space_group": "C2/m", "share_of_atoms": 0.5, "formation_energy_eV_per_atom": -1.002, "structure_is_by_analogy": true}, {"formula": "Rb2Mn3Se4", "space_group": "Ibam", "share_of_atoms": 0.5, "formation_energy_eV_per_atom": -1.199, "structure_is_from": "the Materials Project"}], "energy_above_that_mixture_meV_per_atom": 31}, "notes_on_the_results": {"notes": ["Through its 4 Se, Mn shares edges with 2 Mn and 2 Cr, and corners with 2 Mn (Mn–Se–Mn 101°) and 1 Cr. Through its 6 Se, Cr shares edges with 2 Mn and 4 Cr, and a corner with 1 Mn. That count leaves out Rb.", "The formation energy is relative to bcc Rb, antiferromagnetic δ-Mn (lower in r²SCAN+rVV10 than its usual form), antiferromagnetic bcc Cr and trigonal Se."], "on_the_method": {"known_error": "On compounds with a large volume per atom in our tests, it missed measured formation enthalpies by 0.06 eV per atom and volumes by 1.7% on average. Its competing phases and elements may have used any of our builds. Put on one zero, their energies agreed within 0.13 meV per atom in nine of ten, but about one magnetic run in fifty ended in another state."}}, "run_times": {"relaxation_and_ground_state": ["The learned potential PET-OMat, first guess at the structure, which DFT may not use (12 atoms): 13 s on 4 vCPUs (AMD EPYC).", "r²SCAN+rVV10 single point (12 atoms, 36 k-points, spin-polarised): 26 s on 4 vCPUs (Intel Xeon).", "r²SCAN+rVV10 single point, 34 runs (spin-polarised): from 7 s (12 atoms, 60 k-points, light settings) to 46 s (24 atoms, 30 k-points, light settings) on 16 vCPUs (Intel Xeon), summing to 13 min.", "r²SCAN+rVV10 relaxation, 2 runs (spin-polarised, 6 steps): 32 s (24 atoms, 16 k-points) and 35 s (12 atoms, 60 k-points) on 16 vCPUs (Intel Xeon).", "r²SCAN+rVV10 single point with band energies, 2 runs (24 atoms, 60 k-points, spin-polarised): 62 s (bands at 27 k-points) and 81 s (bands at 49 k-points) on 16 vCPUs (Intel Xeon).", "Together these used 4.5 vCPU-hours."]}}